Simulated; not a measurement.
{"formula": "YNbFe2", "space_group": "P4/mmm", "property": "electric field gradients and quadrupole couplings", "method": {"name": "r²SCAN", "program": "dft", "known_error": "In our tests on 74 crystals, none a known magnet or with a U, 83 quadrupole couplings lay typically 10% from the measured ones, but small ones can be far off, and in four salts with nearly degenerate d orbitals Fe's Mössbauer splittings were mostly 1.6 to 3 times too large."}, "notes": ["The gradients are for atoms at rest. Vzz is the tensor's principal value of largest size. A coupling is the size of eQVzz/h, for the isotope's tabulated quadrupole moment Q (Stone, IAEA, INDC(NDS)-0833, 2021).", "The remaining notes are on the crystal's structure and ground state.", "r²SCAN puts the magnetic metals Cr, Fe and Co too low in energy beside many of their compounds, so one that has been made can seem unstable, most of all where that element is among its competing phases.", "r²SCAN can give a metal moments that are too large, or that the real one lacks, and can choose the wrong order."], "caution": "Some of these results are doubtful; see the notes after them.", "structure": {"cell": {"a": 3.293, "c": 6.621}, "sites": [["Y", "1a", 0, 0, 0], ["Nb", "1b", 0, 0, 0.5], ["Fe", "2h", 0.5, 0.5, 0.308]], "relaxed_in": "r²SCAN", "starting_structure": "a calculated one from the Alexandria database"}, "values": {"sites": {"Y": {"Vzz_1e21_V_per_m2": -9.79, "asymmetry": 0.08}, "Nb": {"Vzz_1e21_V_per_m2": 9.11, "asymmetry": 0.06, "Vzz_axis": "along c", "isotope": "93Nb", "quadrupole_coupling_size_MHz": 70.5, "highest_NQR_line_MHz": 11.7}, "Fe": {"Vzz_1e21_V_per_m2": 3.05, "asymmetry": 0.03}}}, "ground_state": {"method": "r²SCAN", "program": "dft", "energy_above_hull_meV_per_atom": 199, "magnetic_order": "antiferromagnetic", "kind_of_order_is_decided_in_this_method": false}, "notes_on_the_results": {"notes": ["By Löwdin's projections, Nb's d orbitals hold 4.48 electrons, and dxy + dx²−y² − (dxz + dyz)/2 − dz² is −0.03, with z along the axis of Vzz. These counts move charge from anions to cations, so they compare only between sites with like neighbours, and to about 0.03 electron. A positive imbalance makes Vzz more positive, but uneven p orbitals, which aren't counted, often outweigh it.", "At Y and Fe, a coarser mesh of k-points may change the gradient by up to a quarter, or by 0.04 × 10²¹ V/m² where it is small.", "The gradients are those of the magnetic state, whose order, uneven filling of the orbitals or slight distortion can give a site a gradient or an asymmetry that the structure's symmetry forbids. Where it makes a site's atoms differ, the largest is given. Vzz runs from +8.79 to +9.11 at Nb and from −9.79 to −9.30 at Y. An NQR line leaves out the hyperfine field of that order, which would split it.", "The remaining notes are on the crystal's structure and ground state.", "The magnetic order is undecided, since the lowest states are too close to rank with confidence.", "In its magnetic order, a distortion strains the crystal by up to 0.4% and shifts atoms by up to 0.02 Å, which is averaged out in the structure that is given."]}, "run_times": {"this_property": ["r²SCAN single point with electric field gradients, 2 runs (16 atoms, spin-polarised): 52 s (324 k-points) and 1.8 min (640 k-points) on 16 vCPUs (Intel Xeon).", "r²SCAN single point (16 atoms, 768 k-points, spin-polarised): 99 s on 16 vCPUs (Intel Xeon).", "Together these used 69 vCPU-minutes."]}}